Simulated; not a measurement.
{"material": "Er₃Si₅ on H-terminated diamond(111)", "family": "contacts to diamond", "design": {"semiconductor": "diamond", "face": "(111)", "contact": "Er3Si5", "termination": "H"}, "name": "Er₃Si₅ on H-terminated diamond(111)", "semiconductor": "diamond", "semiconductor_face": "(111)", "contact": "Er3Si5", "contact_structure": "AlB₂ type with ordered vacancies", "contact_space_group": "P-62m", "spin": "none, so any magnetic order is left out", "terminating_element": "H", "segregated_element": null, "method": "Periodic cells of alternating semiconductor and contact, each with two interfaces and its own orientation of the contact, which takes the strain. The learned potential PET-MAD chose each cell's endings and arrangement. Our DFT code then relaxed all but the semiconductor's middle in r²SCAN (PAW, 480 eV). A barrier joins r²SCAN's Fermi level to the bulk's HSE06 band edges through the electrostatic potential in that middle, with spin–orbit coupling in the valence edge. It and the interface energy are means of the cell's two interfaces. The interface energy is against the bulk semiconductor and the strained contact, whose strain energy is the learned potential's, at the chemical potentials given, which are in the middle of any range that is left free, and against the pure element for any added atoms. That with no reservoir has each cell at the potentials that favour it least, of those that the two crystals allow. A relaxation has settled once its forces are under 0.12 eV/Å and the next step promises under 0.03 eV, or once they are under 0.35 eV/Å and two steps have gained under 0.03 eV.", "check_against_measurements": {"summary": "This method failed its comparison with measurements on such contacts. Against published hole barriers of 38 contacts on bare or terminated diamond, it was 0.62 eV off (root mean square), and 0.31 eV too high on average. The difference between two contacts or terminations was 0.66 eV off, which ties with the 0.67 eV of predicting none. Compounds and interface energies are unchecked. That comparison came before terminated faces were made to keep their order, and a rerun of most of those cases was no better. The calculated gap is 5.30 eV, against a measured 5.47 (as quoted by Baumann and Nemanich, Journal of Applied Physics 83, 2072, 1998). So these values are this method's, and aren't known to be a real contact's.", "properties": {}}, "known_limit": "Where our DFT code holds a lanthanide's 4f shell in the core, it uses pslibrary's PAW files with an added f projector. That projector was set by agreement with VASP, so a repeat in VASP isn't wholly independent.", "notes": ["with one cell, the barrier is that of the arrangement found, and another search could give a different one", "the 4f electrons of Er are held in the core, as for a trivalent atom", "every interface is clean and at 0 K; the search lets the outer 3 to 4 Å of each crystal mix, which for a reactive metal can take up most or all of the contact, as that may be only 11 Å thick", "the search is short and can miss the lowest arrangement, and the barriers have no image lowering or band bending", "the k-mesh is shifted to leave out the zone's centre, so states at a band's very edge aren't sampled; a negative barrier means that the Fermi level lies in the band, and its size is rough", "VASP supplied the band edges' small steps from the k-mesh to the true extrema, and the spin–orbit shift", "the learned potential was given Y in place of Er", "each face has one terminating atom for each of its outer atoms, and the search favoured arrangements that keep that layer on it under the contact"], "electron_barrier_eV": 4.3, "hole_barrier_eV": 1.0, "hse06_band_gap_eV": 5.3, "interface_energy_J_per_m2": 0.61, "interface_energy_with_no_reservoir_J_per_m2": 1.2, "values_are": "means over the cells", "cells_without_a_result": 0, "barrier_standard_error_eV": 0.14, "barrier_standard_error_is": "from the 0.14 eV by which such a contact's cells usually scatter", "chemical_potentials_against_the_elements_eV": {"C": 0.0, "Er": -0.93, "Si": -0.56}, "cells": [{"contact_face": "(0001)", "contact_strains_percent": [2.1, 2.1], "area_angstrom2": 38.4, "formula": "C126H14Er12Si15", "electron_barrier_eV": 4.3, "hole_barrier_eV": 1.0, "interface_energy_J_per_m2": 0.61, "k_mesh": [6, 6, 1], "largest_force_eV_per_angstrom": 0.224, "relaxation_settled": true, "thickest_mixed_layer_angstrom": 0.0, "contact_atoms": 27, "contact_atoms_over_3.6_angstrom_from_the_semiconductors": 27, "structure_from_the_learned_potential": {"lattice_angstrom": [[-1.259, 6.541, 0.0], [-5.035, -4.361, 0.0], [2.288, 2.812, 37.313]], "species": ["Si", "Si", "Si", "Si", "Si", "Er", "Er", "Er", "H", "H", "H", "H", "H", "H", "H", "C", "C", "C", "C", "C", "C", "C", "C", "C", "C", "C", "C", "C", "C", "C", "C", "C", "C", "C", "C", "C", "C", "C", "C", "C", "C", "C", "C", "C", "C", "C", "C", "C", "C", "C", "C", "C", "C", "C", "C", "C", "C", "C", "C", "C", "C", "C", "C", "C", "C", "C", "C", "C", "C", "C", "C", "C", "C", "C", "C", "C", "C", "C", "C", "C", "C", "C", "C", "C", "C", "C", "C", "C", "C", "C", "C", "C", "C", "C", "C", "C", "C", "C", "C", "C", "C", "C", "C", "C", "C", "C", "C", "C", "C", "C", "C", "C", "C", "C", "C", "C", "C", "C", "C", "C", "C", "C", "C", "C", "C", "C", "C", "C", "C", "C", "C", "C", "C", "C", "C", "C", "C", "C", "C", "C", "C", "H", "H", "H", "H", "H", "H", "H", "Er", "Er", "Er", "Si", "Si", "Si", "Si", "Si", "Er", "Er", "Er", "Si", "Si", "Si", "Si", "Si", "Er", "Er", "Er"], "cartesian_positions_angstrom": [[-2.357, 1.966, -14.526], [-5.547, 1.356, -14.524], [-5.029, -2.891, -14.529], [-3.417, -1.097, -14.524], [-2.517, 4.373, -14.523], [-5.509, -0.765, -12.56], [-1.601, -0.01, -12.557], [-4.209, 2.99, -12.556], [-2.51, 2.917, -9.553], [-5.034, -1.454, -9.553], [-5.046, 2.909, -9.554], [-2.515, -1.453, -9.552], [-3.778, 0.735, -9.553], [-1.264, 0.73, -9.551], [-1.269, 5.094, -9.556], [-2.522, 2.909, -8.444], [-5.04, -1.45, -8.442], [-3.781, 0.731, -8.446], [-2.522, -1.45, -8.443], [-5.04, 2.91, -8.444], [-1.262, 0.728, -8.441], [-1.263, 5.089, -8.447], [-5.038, -2.904, -7.966], [-3.78, -0.722, -7.965], [-3.78, 3.637, -7.965], [-5.041, 1.456, -7.967], [-1.264, 3.636, -7.965], [-1.262, -0.727, -7.965], [-2.521, 1.455, -7.965], [-3.78, 3.636, -6.42], [-3.779, -0.725, -6.419], [-5.04, 1.456, -6.421], [-1.265, 3.635, -6.418], [-5.037, -2.903, -6.418], [-1.261, -0.726, -6.418], [-2.519, 1.454, -6.42], [-1.262, 6.545, -5.904], [-3.779, 2.181, -5.906], [-1.263, 2.182, -5.903], [-2.522, 4.363, -5.903], [-5.04, 0.002, -5.904], [-2.52, 0.002, -5.904], [-3.778, -2.178, -5.9], [-3.778, 2.182, -4.364], [-6.294, 2.18, -4.363], [-2.518, 4.362, -4.362], [-5.035, -0.002, -4.362], [-1.257, 2.179, -4.362], [-3.776, -2.179, -4.362], [-2.516, -0.001, -4.362], [-5.034, -1.454, -3.85], [-1.259, 5.088, -3.851], [-3.777, 0.726, -3.852], [-5.037, 2.909, -3.85], [-1.257, 0.725, -3.85], [-2.517, 2.907, -3.851], [-2.519, -1.454, -3.849], [-5.036, -1.454, -2.313], [-1.259, 5.088, -2.313], [-3.777, 0.727, -2.313], [-5.036, 2.907, -2.313], [-1.259, 0.727, -2.313], [-2.518, 2.907, -2.313], [-2.518, -1.454, -2.313], [-3.777, -0.727, -1.799], [-5.036, 1.454, -1.799], [-2.518, 1.454, -1.799], [-3.777, 3.634, -1.799], [-5.036, -2.907, -1.799], [-1.259, 3.634, -1.799], [-1.259, -0.727, -1.799], [-3.777, -0.727, -0.257], [-5.036, 1.454, -0.257], [-2.518, 1.454, -0.257], [-3.777, 3.634, -0.257], [-5.036, -2.907, -0.257], [-1.259, 3.634, -0.257], [-1.259, -0.727, -0.257], [-2.518, 0.0, 0.257], [-3.777, 2.18, 0.257], [-1.259, 2.18, 0.257], [-2.518, 4.361, 0.257], [-3.777, -2.18, 0.257], [-5.036, 0.0, 0.257], [-1.259, 6.541, 0.257], [-2.518, 0.0, 1.799], [-3.777, 2.18, 1.799], [-1.259, 2.18, 1.799], [-2.518, 4.361, 1.799], [-3.777, -2.18, 1.799], [-5.036, 0.0, 1.799], [-1.259, 6.541, 1.799], [-1.259, 0.727, 2.313], [-2.518, 2.907, 2.313], [-5.036, -1.454, 2.313], [-1.259, 5.088, 2.313], [-2.518, -1.454, 2.313], [-3.777, 0.727, 2.313], [-5.036, 2.907, 2.313], [-1.258, 0.727, 3.85], [-2.517, 2.907, 3.85], [-5.035, -1.454, 3.85], [-1.26, 5.088, 3.851], [-2.517, -1.454, 3.851], [-3.776, 0.726, 3.852], [-5.035, 2.907, 3.85], [-1.259, 3.634, 4.362], [-3.776, 3.633, 4.362], [-5.036, 1.454, 4.363], [-1.258, -0.726, 4.363], [-5.035, -2.907, 4.363], [-2.516, 1.454, 4.363], [-3.776, -0.728, 4.364], [-3.777, 3.634, 5.902], [-1.258, 3.633, 5.904], [-5.036, 1.454, 5.904], [-5.034, -2.908, 5.904], [-3.776, -0.727, 5.904], [-1.258, -0.727, 5.903], [-2.517, 1.452, 5.904], [-3.776, -2.181, 6.42], [-1.257, 2.179, 6.419], [-2.518, 4.36, 6.418], [-2.516, -0.001, 6.42], [-6.294, 2.181, 6.42], [-5.035, 0.0, 6.42], [-3.776, 2.18, 6.419], [-2.516, -0.001, 7.964], [-3.775, -2.181, 7.966], [-1.257, 2.18, 7.968], [0.0, -0.0, 7.965], [-2.518, 4.36, 7.966], [-5.035, 0.0, 7.967], [-3.776, 2.181, 7.965], [-2.517, -1.453, 8.444], [-1.26, 5.087, 8.442], [-5.033, -1.454, 8.442], [-2.517, 2.906, 8.443], [-1.258, 0.726, 8.445], [-5.035, 2.907, 8.444], [-3.775, 0.727, 8.442], [-2.515, -1.452, 9.554], [-1.261, 5.086, 9.552], [-2.515, 2.91, 9.553], [-1.26, 0.73, 9.553], [-5.035, 2.91, 9.553], [-5.033, -1.455, 9.552], [-3.774, 0.724, 9.551], [-1.918, 5.792, 12.527], [-4.366, -1.545, 12.53], [-3.212, 2.058, 12.531], [-5.265, 2.828, 14.484], [-2.743, -0.078, 14.488], [-1.13, 1.713, 14.492], [-3.26, 4.17, 14.493], [-5.104, 0.423, 14.497], [-3.245, 2.033, 16.542], [-1.925, 5.842, 16.543], [-4.318, -1.569, 16.542], [-5.262, 2.825, 18.638], [-2.744, -0.08, 18.638], [-5.107, 0.415, 18.64], [-1.129, 1.715, 18.641], [-3.254, 4.168, 18.642], [-3.245, 2.034, 20.737], [-1.925, 5.841, 20.736], [-4.319, -1.569, 20.737]]}, "structure_relaxed_in_r2scan": {"lattice_angstrom": [[-1.259, 6.541, 0.0], [-5.035, -4.361, 0.0], [2.276, 2.828, 37.668]], "species": ["Si", "Si", "Si", "Si", "Si", "Er", "Er", "Er", "H", "H", "H", "H", "H", "H", "H", "C", "C", "C", "C", "C", "C", "C", "C", "C", "C", "C", "C", "C", "C", "C", "C", "C", "C", "C", "C", "C", "C", "C", "C", "C", "C", "C", "C", "C", "C", "C", "C", "C", "C", "C", "C", "C", "C", "C", "C", "C", "C", "C", "C", "C", "C", "C", "C", "C", "C", "C", "C", "C", "C", "C", "C", "C", "C", "C", "C", "C", "C", "C", "C", "C", "C", "C", "C", "C", "C", "C", "C", "C", "C", "C", "C", "C", "C", "C", "C", "C", "C", "C", "C", "C", "C", "C", "C", "C", "C", "C", "C", "C", "C", "C", "C", "C", "C", "C", "C", "C", "C", "C", "C", "C", "C", "C", "C", "C", "C", "C", "C", "C", "C", "C", "C", "C", "C", "C", "C", "C", "C", "C", "C", "C", "C", "H", "H", "H", "H", "H", "H", "H", "Er", "Er", "Er", "Si", "Si", "Si", "Si", "Si", "Er", "Er", "Er", "Si", "Si", "Si", "Si", "Si", "Er", "Er", "Er"], "cartesian_positions_angstrom": [[-2.356, 1.931, -14.801], [-5.519, 1.358, -14.757], [-5.001, -2.896, -14.839], [-3.389, -1.049, -14.802], [-2.48, 4.379, -14.839], [-5.604, -0.885, -12.871], [-1.464, -0.047, -12.934], [-4.198, 3.174, -12.872], [-2.516, 2.911, -9.564], [-5.036, -1.458, -9.566], [-5.036, 2.913, -9.564], [-2.518, -1.459, -9.565], [-3.772, 0.725, -9.565], [-1.257, 0.731, -9.568], [-1.263, 5.088, -9.565], [-2.516, 2.908, -8.459], [-5.036, -1.454, -8.459], [-3.775, 0.725, -8.459], [-2.518, -1.455, -8.46], [-5.034, 2.907, -8.457], [-1.26, 0.724, -8.461], [-1.259, 5.089, -8.459], [-5.036, -2.908, -7.972], [-3.778, -0.728, -7.972], [-3.775, 3.633, -7.971], [-5.033, 1.452, -7.972], [-1.257, 3.636, -7.972], [-1.259, -0.728, -7.972], [-2.517, 1.453, -7.974], [-3.776, 3.633, -6.424], [-3.775, -0.728, -6.423], [-5.034, 1.456, -6.422], [-1.258, 3.634, -6.423], [-5.036, -2.908, -6.421], [-1.256, -0.727, -6.423], [-2.516, 1.452, -6.424], [-1.259, 6.542, -5.91], [-3.774, 2.18, -5.91], [-1.259, 2.18, -5.911], [-2.518, 4.36, -5.91], [-5.034, 0.002, -5.912], [-2.516, -0.002, -5.911], [-3.776, -2.182, -5.912], [-3.777, 2.181, -4.369], [-6.293, 2.18, -4.37], [-2.516, 4.36, -4.37], [-5.035, 0.002, -4.372], [-1.258, 2.179, -4.37], [-3.779, -2.18, -4.371], [-2.515, -0.003, -4.37], [-5.037, -1.45, -3.858], [-1.259, 5.088, -3.856], [-3.775, 0.726, -3.857], [-5.036, 2.908, -3.856], [-1.259, 0.725, -3.856], [-2.518, 2.906, -3.856], [-2.519, -1.456, -3.856], [-5.036, -1.454, -2.313], [-1.259, 5.088, -2.313], [-3.777, 0.727, -2.313], [-5.036, 2.907, -2.313], [-1.259, 0.727, -2.313], [-2.518, 2.907, -2.313], [-2.518, -1.454, -2.313], [-3.777, -0.727, -1.799], [-5.036, 1.454, -1.799], [-2.518, 1.454, -1.799], [-3.777, 3.634, -1.799], [-5.036, -2.907, -1.799], [-1.259, 3.634, -1.799], [-1.259, -0.727, -1.799], [-3.777, -0.727, -0.257], [-5.036, 1.454, -0.257], [-2.518, 1.454, -0.257], [-3.777, 3.634, -0.257], [-5.036, -2.907, -0.257], [-1.259, 3.634, -0.257], [-1.259, -0.727, -0.257], [-2.518, 0.0, 0.257], [-3.777, 2.18, 0.257], [-1.259, 2.18, 0.257], [-2.518, 4.361, 0.257], [-3.777, -2.18, 0.257], [-5.036, 0.0, 0.257], [-1.259, 6.541, 0.257], [-2.518, 0.0, 1.799], [-3.777, 2.18, 1.799], [-1.259, 2.18, 1.799], [-2.518, 4.361, 1.799], [-3.777, -2.18, 1.799], [-5.036, 0.0, 1.799], [-1.259, 6.541, 1.799], [-1.259, 0.727, 2.313], [-2.518, 2.907, 2.313], [-5.036, -1.454, 2.313], [-1.259, 5.088, 2.313], [-2.518, -1.454, 2.313], [-3.777, 0.727, 2.313], [-5.036, 2.907, 2.313], [-1.259, 0.728, 3.855], [-2.516, 2.907, 3.856], [-5.035, -1.456, 3.855], [-1.26, 5.087, 3.855], [-2.52, -1.453, 3.855], [-3.778, 0.729, 3.856], [-5.034, 2.908, 3.857], [-1.257, 3.633, 4.367], [-3.774, 3.634, 4.367], [-5.038, 1.453, 4.367], [-1.26, -0.727, 4.368], [-5.034, -2.909, 4.368], [-2.518, 1.453, 4.369], [-3.778, -0.726, 4.366], [-3.775, 3.636, 5.908], [-1.256, 3.631, 5.908], [-5.035, 1.453, 5.908], [-5.034, -2.908, 5.908], [-3.778, -0.728, 5.906], [-1.26, -0.727, 5.907], [-2.518, 1.454, 5.91], [-3.775, -2.181, 6.424], [-1.257, 2.178, 6.424], [-2.515, 4.36, 6.424], [-2.518, -0.001, 6.423], [-6.295, 2.178, 6.423], [-5.035, -0.001, 6.422], [-3.777, 2.182, 6.423], [-2.519, 0.001, 7.973], [-3.772, -2.183, 7.974], [-1.259, 2.177, 7.973], [0.003, 0.001, 7.972], [-2.518, 4.359, 7.976], [-5.037, -0.003, 7.973], [-3.776, 2.179, 7.973], [-2.516, -1.452, 8.456], [-1.258, 5.088, 8.455], [-5.034, -1.457, 8.456], [-2.517, 2.904, 8.455], [-1.258, 0.724, 8.457], [-5.033, 2.905, 8.455], [-3.78, 0.724, 8.454], [-2.519, -1.45, 9.563], [-1.25, 5.087, 9.562], [-2.515, 2.901, 9.562], [-1.256, 0.728, 9.563], [-5.033, 2.904, 9.56], [-5.035, -1.458, 9.564], [-3.782, 0.722, 9.56], [-1.921, 6.001, 12.792], [-4.226, -1.578, 12.855], [-3.327, 1.943, 12.792], [-5.24, 2.847, 14.756], [-2.725, -0.067, 14.756], [-1.112, 1.778, 14.72], [-3.245, 4.187, 14.674], [-5.114, 0.4, 14.719], [-3.231, 2.064, 16.742], [-1.921, 5.846, 16.742], [-4.284, -1.558, 16.771], [-5.252, 2.837, 18.789], [-2.728, -0.052, 18.789], [-5.099, 0.421, 18.789], [-1.114, 1.753, 18.789], [-3.273, 4.197, 18.789], [-3.231, 2.064, 20.838], [-1.921, 5.846, 20.838], [-4.285, -1.558, 20.81]]}}], "notes_on_the_results": {"notes": ["the search could add or remove atoms at the chemical potentials given, as if from a reservoir, and the interface energy includes what that gained; had the two crystals been their only source, with pure elements left over, the same cells would give 1.20 J/m², or less if those elements reacted in turn"]}, "run_times": ["structure search with the learned potential PET-MAD (167 atoms): 1,616 s on 16 vCPUs (AMD EPYC).", "r²SCAN relaxation in our DFT code (167 atoms): 188 s on 16 vCPUs (Intel Xeon).", "r²SCAN single point in our DFT code (167 atoms): 532 s on 16 vCPUs (Intel Xeon)."]}